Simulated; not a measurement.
{"what": "Modifying a surface, as before an etch: O replaced by 2 F, on α-quartz SiO₂(0001) with 9.7 F per nm²", "coverage": "1 exchange in the cell, which is 0.7 per nm², or 1/7 for each (1×1) cell of the unreconstructed face", "series": "The coverage changes, through 1, 2, 3, 4 and 6 in the cell.", "method": "Plane-wave PAW DFT in our DFT code, with a smooth cutoff centred on 570 eV, a Γ-centred 2×2 mesh, a dipole correction, and Gaussian smearing of 0.02 eV, extrapolated to zero. Slabs and gases were relaxed in r²SCAN+rVV10. RPBE, rev-vdW-DF2 and HSE06 are single points on the r²SCAN+rVV10 structures and lattice, and of those only rev-vdW-DF2 has dispersion. The cell keeps the untreated lattice, so a modified layer can be strained. Energies have no zero-point, thermal or spin–orbit terms, and none is a barrier. Each slab's energy had a search for lower electronic states, spin-polarised ones included (a lighter one in HSE06). Each gas is the lowest of a few shapes, in each functional's own lowest spin, which needn't be the measured ground state.", "starting_surface": "F₁₄H₁₄O₇₀Si₃₅, over 143.6 Å². The slab was cut from the bulk crystal, with five planes of Si. Its lowest layers are held at the bulk's places, and their cut bonds are capped with OH. Its top was annealed with the learned potential PET-MAD-S 1.6, and r²SCAN+rVV10 then chose among several forms. Its highest filled level lies at its back.", "search": "Basin hopping with short anneals, on the learned potentials PET-MAD-XS and PET-MAD-S (1.6), which have no spin, tried 4,011 structures, with the added atoms on the surface, in its bonds and beneath it. The surface's own atoms could move, but none was added or lost beyond the exchange, which fixes only the net composition. A structure didn't count if a molecule had come off, if two like added atoms had bonded, if one lay among the held atoms, or if it stood over 6 Å above the starting top. DFT calculated 5 of them and relaxed 3, with PET-MAD-S choosing the optimiser's steps. The lowest in this cell needn't be the real surface's form, nor one that it can reach.", "known_errors": "This surface's values haven't been checked against measurements. On elemental metals, r²SCAN+rVV10 overbound 14 measured adatoms by a mean 12% of their bonds (0.41 eV), and RPBE erred by 5%. Against nine measured enthalpies of reactions among main-group gases, the bare electronic energies were off by a mean 2% (0.16 eV) in r²SCAN+rVV10, 8% in RPBE, 5% in rev-vdW-DF2 and 2% in HSE06. Against four of tungsten's fluorides, which also lack spin–orbit coupling, r²SCAN+rVV10 overbound by a mean 7% (0.9 eV). Removal energies haven't been checked against measurements, and aren't etch rates. They can jump by several eV between coverages, with how well the hole heals. Of about 1,600 whose remaining atoms another calculation also reached, a fifth were over 10% lower with the rest in its lowest known form. RPBE's removal energies can be far below the others'. In one test each on Si, TiN and HfO₂, relaxing the slabs in RPBE at its own volume raised them by 1, 5 and 19% (up to 0.65 eV), which closed under a fifth of that difference. A second search, twice as hard and from another seed, ended over 0.05 eV a cell above or below the first in 3 of 78 plain overlayers, and in 33 of 76 rebuilt layers. Those 33 differed by a median 3% of the mean reaction energy (0.04 eV), and four by over 10%. On the same structures and one k-point, VASP differed from our DFT code by a mean 0.7% in both 173 reaction energies (0.01 eV) and 100 removal energies (0.03 eV). Lower structures can still have been missed. A rebuilt layer's shift of levels depends on the structure that its search ended in, which all the methods share. In 76 such layers a second search moved it by a mean 22% (0.24 eV) in r²SCAN+rVV10, and by up to 2 eV, with a change of sign. It moved 78 plain overlayers' shifts by a mean 4%, and seven of those by 0.05 to 0.5 eV.", "lowest_structure_in_r²SCAN+rVV10": "Back bonds broken in the cell, besides those of the atoms that were exchanged: 0. Added atoms that lie beneath a neighbour: 0. Added atoms that lie within the surface, under atoms that they aren't bonded to: 1.", "reaction_energies_eV (negative is downhill)": [{"reaction": "O(surface) + 2 HF(g) → 2 F(surface) + H₂O(g)", "mean_from_the_starting_surface": {"r²SCAN+rVV10": -0.77, "RPBE": -0.58, "rev-vdW-DF2": -0.64, "HSE06": -0.61}, "methods_on_its_sign": "they agree"}, {"reaction": "O(surface) + F₂(g) → 2 F(surface) + 1/2 O₂(g)", "mean_from_the_starting_surface": {"r²SCAN+rVV10": -3.91, "RPBE": -3.62, "rev-vdW-DF2": -3.64, "HSE06": -3.81}, "methods_on_its_sign": "they agree"}], "taking_off_an_atom": {"about": "The energy to take one atom of the surface into the gas, alone or with ligands from within 5 Å. PET-MAD-S ranked up to 12 unlike atoms that have enough within that reach, mostly with only their own and the nearest others, and DFT relaxed what the easiest of those left behind. That had no further search, so each value is an upper bound on its reaction's energy in this cell. A lone atom was taken from a modified site. Bonds and moves are net changes, since a like atom can drop into the hole. Only these products were tried.", "from_this_surface": [{"leaves_as": "SiF₄(g)", "its_unpaired_electrons_in_r²SCAN+rVV10": 0, "energy_eV": {"r²SCAN+rVV10": 2.93, "RPBE": 1.64, "rev-vdW-DF2": 2.48, "HSE06": 2.35}, "methods_on_the_sign": "they agree", "bonds_cut": {"Si–O": 1, "Si–F": 1}, "net_bonds_gained_by_the_rest": {"Si–O": 1}, "its_ligands": "It had 3 of its 4 ligands, and took 1 from other atoms.", "atoms_tried": 6, "largest_move_of_the_rest_Å": 2.04}]}, "the_modified_layer": {"about": "All in r²SCAN+rVV10, as means over each group. For the surface's own atoms, two numbers are the values before and after the modification. Bonds are judged by distance. A back bond joins two of the starting surface's atoms, other than H and terminal groups, and counts as broken once it's 25% longer or another atom has gone into it. ICOHP (more negative for a stronger covalent bond, and not a bond energy) and the bond order ICOBI come from our DFT code's own, still provisional projection, and compare only between bonds of the same elements. Bader's charges are left out where their basins are in doubt. Löwdin's depend on the projection, and show only trends.", "added_atoms": [{"atoms": "2 F, bonded to 1 Si", "height_over_those_Å": 0.82, "Bader_charge_e": -0.86, "Löwdin_charge_e": -0.46, "F–Si": {"length_Å": 1.568, "ICOHP_eV": -9.21, "ICOBI": 0.68}}], "lowest_and_highest_added_atom_over_the_starting_top_Å": [-2.6, 0.69], "mean_distance_to_the_nearest_like_added_atom_Å": {"F": 4.45}, "the_surface's_atoms": [{"atoms": "2 Si, bonded to 1 F of the added atoms", "rise_Å": 0.39, "Bader_charge_e": [3.37, 3.38], "change_of_Löwdin_charge_e": 0.06, "back_bonds_an_atom": {"before": 3.0, "kept": 2.0, "lost_in_the_exchange": 1.0}, "kept_back_bonds": {"to": "O", "length_Å": [1.61, 1.603], "ICOHP_eV": [-9.15, -9.26], "ICOBI": [0.76, 0.771]}}], "broken_back_bonds_in_the_cell": 0}, "levels_eV": {"about": "The edges are the highest filled and lowest empty levels on the mesh, from the vacuum over the top face. The whole slab's are often states of its untreated back, so the upper half's take only levels with a third or more of their weight above about the starting slab's middle, and can jump by 1 eV or more as a level crosses that share. They are a thin slab's, which may be surface states, and aren't the bulk's ionisation energy or electron affinity.", "edges": {"r²SCAN+rVV10": {"before": {"whole_slab": [-9.33, -2.79], "upper_half": [-9.57, -2.05]}, "after": {"whole_slab": [-9.34, -2.79], "upper_half": [-9.58, -2.06]}}, "HSE06": {"before": {"whole_slab": [-10.29, -2.57], "upper_half": [-10.51, -1.88]}, "after": {"whole_slab": [-10.3, -2.58], "upper_half": [-10.52, -1.88]}}}, "rise_of_the_vacuum_level_over_the_held_atoms'_potential": {"r²SCAN+rVV10": 0.01, "RPBE": 0.01, "rev-vdW-DF2": 0.01, "HSE06": 0.01}}, "other_structures": {"others_that_r²SCAN+rVV10_relaxed_to_within_0.01_to_0.2_eV_a_cell": 0, "some_with_other_sites_or_bonds (which needn't be the next lowest)": [{"r²SCAN+rVV10_energy_above_this_one_eV_a_cell": 0.46, "added_atoms": "2 F bonded to 1 Si. Broken bonds of the surface's own: 1. New ones: 1."}]}, "structure": {"about": "Relaxed in r²SCAN+rVV10, in Cartesian Å, and without its 63 deepest atoms.", "cell": [[12.878, 0.0, 0.0], [-6.439, 11.153, 0.0], [0.0, 0.0, 29.0]], "added": ["F -0.35 1.34 12.22", "F 9.62 0.55 8.94"], "others": ["F -4.51 10.82 11.53", "F 9.27 6.06 11.53", "F 0.08 9.26 11.53", "F 4.66 7.67 11.52", "F 5.55 2.87 11.51", "F 0.96 4.48 11.50", "F 10.12 1.31 11.48", "Si 11.57 0.90 11.07", "F 5.18 10.49 10.91", "F 10.52 4.04 10.65", "F 5.86 5.62 10.65", "F 2.15 2.43 10.63", "F 1.33 7.25 10.63", "F 6.76 0.83 10.62", "F -3.31 8.79 10.61", "Si 5.29 7.03 10.25", "Si -2.96 5.44 10.25", "Si 0.73 8.66 10.24", "Si -3.89 10.21 10.23", "Si 6.20 2.25 10.23", "Si 1.60 3.85 10.23", "O -0.83 1.55 9.70", "O 1.92 9.59 9.70", "O 6.50 7.93 9.70", "O -1.77 6.36 9.69", "O 7.40 3.15 9.69", "O 2.82 4.74 9.69", "O -2.69 11.11 9.68", "O -5.03 10.07 9.10", "O 8.80 5.27 9.10", "O 4.18 6.88 9.09", "O -0.39 8.49 9.09", "O 0.49 3.71 9.07", "O 5.09 2.11 9.07", "Si -0.49 2.56 8.50", "Si 6.88 8.94 8.49", "Si 7.80 4.15 8.49", "Si -1.38 7.36 8.49", "Si 3.20 5.75 8.49", "Si 4.10 0.98 8.47", "Si 2.25 10.54 8.45", "O -1.80 3.25 7.88", "O 5.56 9.63 7.87", "O 2.78 1.68 7.87", "O 6.50 4.87 7.87", "O 1.90 6.45 7.86", "O -2.69 8.06 7.86", "O 7.36 0.06 7.85", "O 7.63 8.12 7.32", "O -0.66 6.53 7.31", "O 3.94 4.93 7.31", "O 8.53 3.33 7.30", "O 0.23 1.74 7.30", "O 3.01 9.71 7.29", "O 4.81 0.16 7.27", "Si 9.99 3.07 6.69", "Si -3.79 7.86 6.69", "Si 5.41 4.67 6.69", "Si 4.48 9.44 6.69", "Si 1.70 1.48 6.69", "Si 0.81 6.26 6.69", "Si -0.16 11.03 6.66", "O 5.46 3.17 6.09", "O 9.13 6.36 6.09", "O -4.68 11.13 6.09", "O 4.53 7.95 6.09", "O 0.85 4.77 6.08", "O 10.04 1.57 6.08", "O -0.09 9.53 6.08"]}, "run_times": ["r²SCAN+rVV10 relaxation of the starting surface in our DFT code, with other functionals' single points (133 atoms): 378 s on 16 vCPUs (AMD EPYC).", "r²SCAN+rVV10 relaxations of a gas in our DFT code, with other functionals' single points, 5 runs (2 to 5 atoms): 69 to 1,851 s each on 8 vCPUs (AMD EPYC).", "relaxations with the treatment undone, on the learned potential PET-MAD-S (1.6): 195 s on 16 vCPUs (Intel Xeon).", "HSE06 single points in our DFT code, from r²SCAN+rVV10's states (133 atoms): 1,009 s on 32 vCPUs (AMD EPYC 9755).", "basin hopping on the learned potentials PET-MAD-XS and PET-MAD-S (1.6), 2 runs (134 atoms): 1,208 to 2,157 s each on 16 vCPUs (AMD EPYC, Intel Xeon).", "r²SCAN+rVV10 relaxations of a coverage's candidates in our DFT code, with other functionals' single points (134 atoms): 932 s on 16 vCPUs (AMD EPYC).", "r²SCAN+rVV10 relaxations of the surfaces that products leave behind, in our DFT code, with other functionals' single points (129 atoms): 803 s on 16 vCPUs (AMD EPYC).", "HSE06 single points in our DFT code, from r²SCAN+rVV10's states (134 atoms): 59 s on one H100."]}